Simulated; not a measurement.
{"formula": "MgCdTe2", "space_group": "Pmn2_1", "property": "point defect", "of": {"defect": "interstitial Te"}, "method": {"name": "r²SCAN+rVV10 supercell at one k-point, searched from several starting structures in PBEsol, corrected for its size, and set against HSE06's band edges", "program": "VASP 6.6.1, with our DFT code for the band edges and the permittivity, and pydefect 0.10.1 for the correction"}, "notes": ["Charges from +2 to −2 were calculated, in a supercell of 48 atoms whose images lie 10.9 Å apart. There, at one mean-value k-point, away from Γ, VASP relaxed 16 defect structures with PBEsol, and then, with r²SCAN+rVV10, the best at each charge that the defect held. A relaxation stops, often at its first step in the second functional, once it is predicted to gain under 4 meV more in the first or 8 meV in the second, and that gain is counted. One that runs out of steps may have up to 50 meV left. The size correction (after Kumagai and Oba) uses a static permittivity of 8.4 to 8.8 by axis.", "The remaining notes are on the crystal's structure and ground state.", "The gap in r²SCAN+rVV10 is typically 20 to 30% too narrow, by our tests.", "With spin–orbit coupling a gap in r²SCAN+rVV10 is usually too narrow, so it needn't be nearer the real one than the gap without."], "caution": "Some of these results are doubtful; see the notes after them.", "values": {"host_band_gap_eV": 2.35, "stable_charges": [1, 0, -2], "further_charges_may_be_stable": true, "transition_levels": [{"charges": "+1/0", "above_valence_band_eV": 0.26, "below_conduction_band_eV": 2.09}, {"charges": "0/-2", "above_valence_band_eV": 2.25, "below_conduction_band_eV": 0.1}], "formation_energy_with_fermi_level_at_valence_band_top_eV": {"+2": 1.44, "+1": 1.14, "0": 1.4, "-1": 3.71, "-2": 5.89}, "formation_energy_with_fermi_level_in_mid_gap_eV": 1.4, "growth_for_these_energies": {"favours_the_defect": "most", "chemical_potentials_from_elements_at_0_K_eV": {"Te": -0.09}, "in_equilibrium_with": ["solid MgTe from the Materials Project", "solid MgTe₂ from the Materials Project"]}, "opposite_growth": {"chemical_potentials_from_elements_at_0_K_eV": {"Te": -1.03}, "in_equilibrium_with": ["elemental Cd", "solid CdTe from the Materials Project"], "adds_to_formation_energy_eV": 0.95}, "unpaired_electrons": {"+1": 1, "0": 0, "-2": 0}, "capture_of_a_carrier": {"charge_before": 1, "captures": "electron", "zero_phonon_line_eV": 2.09, "relaxation_energy_eV": 0.24, "mean_phonon_energy_meV": 22, "huang_rhys_factor": 11.0, "classical_barrier_to_nonradiative_capture_eV": 3.56, "emission_peak_if_radiative_eV": 1.85, "emission_width_at_300_K_eV": 0.27}}, "structure": {"cell": {"a": 4.587, "b": 7.908, "c": 7.498}, "sites": [["Mg", "2a", 0, 0.0815, 0], ["Cd", "2a", 0, 0.4142, 0.4996], ["Te", "2a", 0, 0.0777, 0.372], ["Te", "2a", 0, 0.4134, 0.8768]], "relaxed_in": "r²SCAN+rVV10", "starting_structure": "a calculated one from the Alexandria database"}, "ground_state": {"method": "r²SCAN+rVV10", "program": "our DFT code", "energy_above_hull_meV_per_atom": 3, "magnetic_order": "none"}, "notes_on_the_results": {"notes": ["Aligned by the mean electrostatic potential, HSE06's valence-band top lies 0.25 eV below r²SCAN+rVV10's, and its conduction-band bottom 0.11 eV above r²SCAN+rVV10's, whose gap is 2.00 eV with the supercell's settings. These values leave out spin–orbit coupling, which narrows the ground state's gap by 0.22 eV. Unless it is said below, a deep level stays put while those edges move, so its depth changes by that edge's shift.", "The level (0/−2) takes more than one electron at once, but there the charge −1 lies 0.06 eV higher, so near that a negative U isn't shown.", "At a charge of −2, it has 3 Mg at 2.78 to 2.83 Å, 3 Cd at 3.06 to 3.33 Å and 1 Te at 3.39 Å, and one Te atom has moved 0.9 Å away from it. At a charge of 0, it has 3 Mg at 2.72 to 2.91 Å and 1 Te at 2.81 Å, and one Te atom has moved 1.6 Å away from it. At a charge of +1, with one unpaired electron and 58% of the atoms' spin on two Te, it has 1 Te at 2.76 Å and 3 Mg at 2.80 to 3.03 Å, and one Te atom has moved 1.5 Å away from it.", "At a charge of +2 it or the atoms near it can rearrange, but the best such structure that was found misses being stable by 0.30 eV where it comes nearest: it has 1 Te at 2.72 Å, 2 Mg at 2.85 to 3.06 Å and 1 Cd at 3.15 Å, and one Te atom has moved 1.7 Å away from it.", "These energies put the crystal 3 meV per atom above its competing phases of other formulas, which is within the functional's error, so it is taken as level with them, which narrows the chemical potentials' range or fixes them. From its element at 0 K, whatever else that would form, it costs 0.09 eV less.", "At a charge of +1 the defect can capture an electron from the conduction-band bottom, which frees 2.09 eV. The atoms then move, by 3.6 amu^½ Å in mass-weighted distance, and give 0.24 eV to phonons, so the emission peaks at 1.85 eV. Of that relaxation, 0.07 eV is the correction for the cell's size, mostly for the ions' polarisation beyond it. The motion and its forces are only those within the cell. By the forces that set off that motion, the phonons' mean energy is 22 meV, and so the Huang–Rhys factor is 11. That makes the band 0.17 eV wide at half its height in the cold, and 0.27 eV at 300 K. The two states' parabolas cross 3.6 eV up, which is the classical barrier to capture without light. Any error in HSE06's gap passes into these energies. Stiff modes rule the phonons' mean energy, so the Huang–Rhys factor is a lower bound. In our tests in GaN, this method's emission peaks were 0.15 to 0.9 eV too low.", "That near the conduction-band bottom, and at so high a charge, (0/−2) may not lie in the gap at all, given the error of the correction for the cell's size.", "The level (0/−2) lies inside r²SCAN's own conduction band, and would leave the gap if it moved with that edge to HSE06's. Each charge's spin was chosen at a k-point that splits degenerate levels, and in PBEsol unless another came close there, so a higher one may be the true one. Only its likeliest places were calculated, so a lower one may have been missed. Only the nearest neighbours are listed, so longer bonds may be left out.", "Another form of this crystal is 1 meV per atom lower, so this one may be unstable to a distortion that this supercell can't hold."], "on_the_method": {"known_error": "This sort of defect wasn't checked systematically, but donors' levels deeper than 0.1 eV were 0.4 eV from measured ones on average, and anion vacancies' 0.6 eV; formation energies were 0.5 eV off for Schottky and Frenkel pairs, nearly all in halides, and a like calculation of neutral oxygen vacancies was 0.8 eV off."}}, "run_times": {"this_property": ["Our DFT code, r²SCAN single point, 2 runs (8 atoms): 7 s (45 k-points) and 14 s (144 k-points) on 4 vCPUs (AMD EPYC).", "Our DFT code, r²SCAN single point with band energies, 2 runs (8 atoms, 45 k-points): 6 s (bands at 4 k-points) and 11 s (bands at 48 k-points) on 4 vCPUs (AMD EPYC).", "Our DFT code, HSE06 single point with band energies (8 atoms, 45 k-points, bands at 2 k-points): 65 s on 16 vCPUs (AMD EPYC).", "Our DFT code, r²SCAN single point with band energies (8 atoms, 72 k-points, bands at 4 k-points): 13 s on 4 vCPUs (AMD EPYC).", "Our DFT code, r²SCAN DFPT Γ-point phonons, permittivity and Born charges with their ground state (8 atoms, 54 k-points, further k-points of its own for the field's response): 58 s on 16 vCPUs (AMD EPYC).", "pydefect, finite-size charge corrections, 23 runs: 2 to 3 s each on 4 vCPUs (AMD EPYC), summing to 60 s.", "Its runs, timed or not, include those on the perfect crystal, and any on an element, but not those behind its hull of competing phases."]}}